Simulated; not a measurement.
{"formula": "Li3CrH6", "space_group": "R-3c", "property": "effective masses", "method": {"name": "r²SCAN without spin–orbit coupling or phonons, as the bare bands' conductivity masses, averaged over each edge's carriers at 300 K", "program": "The DFT code and BoltzTraP2 26.3.1", "known_error": "We have no test on magnets or on bands as narrow as its holes', whose masses depend strongly on the functional, and whose real carriers often hop as small polarons."}, "notes": ["A carrier's mass is the harmonic mean over directions.", "The distance to the next band is the least at one k-point, among the states within 0.1 eV of the edge.", "The moments are held in their order, which a real crystal may have lost at 300 K. Another order, even of nearly the same energy, can halve or double a heavy mass.", "Values are capped at 50 mₑ. A heavier mass is only rough, and the interpolation's noise can make it far too light.", "The remaining notes are on the crystal's structure and ground state.", "r²SCAN can choose the wrong magnetic order, or give one to a crystal that really has none."], "caution": "Some of these results are doubtful; see the notes after them.", "values": {"electron_mass_mₑ": 2.0, "electron_masses_by_direction_mₑ": {"in the ab plane": 1.9, "along c": 2.0}, "electron_density_of_states_mass_mₑ": 3.3, "effective_density_of_conduction_states_at_300_K_per_cm3": 1.5e+20, "distance_to_the_next_conduction_band_of_its_spin_eV": 0.11, "hole_mass_mₑ": "over 50", "hole_masses_by_direction_mₑ": {"in the ab plane": "over 50", "along c": "over 50"}, "hole_density_of_states_mass_mₑ": 28, "effective_density_of_valence_states_at_300_K_per_cm3": 3.7e+21, "distance_to_the_next_valence_band_of_its_spin_eV": 0.0}, "structure": {"cell": {"a": 8.019, "c": 9.655}, "sites": [["Li", "18e", 0.3041, 0, 0.25], ["Cr", "6b", 0, 0, 0], ["H", "36f", 0.0597, 0.2027, 0.4065]], "relaxed_in": "r²SCAN", "starting_structure": "a calculated one from the Alexandria database"}, "ground_state": {"method": "r²SCAN", "program": "dft", "energy_above_hull_meV_per_atom": 23, "magnetic_order": "antiferromagnetic"}, "notes_on_the_results": {"notes": ["Holes: 150 mₑ in the ab plane and 56 along c, with a harmonic mean of 96. Their density-of-states mass, with all bands and valleys, is 27.8 mₑ. At the edge's own wavevector, the next band of its spin lies 0.01 eV lower. Among the states within 0.1 eV of the edge, that vertical distance falls to zero.", "HSE06 puts a band edge in another valley, so the masses may differ from these.", "The magnetic cell is twice as large as the crystal's primitive cell. That folds the bands, so the next band can be the same one, brought from another wavevector.", "The remaining notes are on the crystal's structure and ground state.", "The crystal lies 23 meV per atom above another structure of this formula, one from our own calculations in space group R-3.", "Without a U, the gap in r²SCAN of a compound with moments on an open d shell can be several times too narrow."]}, "run_times": {"this_property": ["r²SCAN single point with band energies, 5 runs (40 atoms, 128 k-points, spin-polarised): from 32 s (bands at 35 k-points) to 2.0 min (bands at 320 k-points) on 16 vCPUs (Intel Xeon), summing to 6.4 min.", "BoltzTraP2, band interpolation and Boltzmann transport (40 atoms, 22 bands, 179 irreducible k-points): 10 s on 4 vCPUs (AMD EPYC).", "Together these used 1.7 vCPU-hours."]}}